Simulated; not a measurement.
{"formula": "Y2Sc3S6", "space_group": "C2/m", "property": "orbital make-up of the electronic states", "method": {"name": "r²SCAN, with Löwdin's projections of the states", "program": "our DFT code", "known_error": "In our tests on 61 crystals, our DFT code and VASP agreed within 0.05 eV on a centre and 1 point on a share nine times in ten, but another choice of orbitals often changes a share by 10 to 60% of itself, and typically moves a centre by 0.1 eV, or by 0.3 for an early metal's d and 0.7 for a metal's p."}, "notes": ["Our DFT code projects the states on free atoms' orbitals, made orthogonal by Löwdin's method, and our own script averages over energy, so counts and shares are approximate.", "A shell's centre is the mean energy of the middle 80% of its filled states, over all its element's atoms, and its marks are the means around their 10% and 90% points. Its count includes its share of the bonds, so a formally empty shell has one too.", "Energies are from the Fermi level, and states are counted down to −17 eV. A shell may have gaps between its marks, so its centre is a mean and needn't be a level. Weight in a distant band can pull a mark far out, and the centre too.", "Densities of states are of both spins, and are converged to about 5%, except beside narrow peaks and in dips. Those at the Fermi level are averaged over about 0.1 eV, so beside a steep edge they take in its tail.", "The rest of the states lies in shells that aren't named, such as most elements' outer s, or in no orbital, as between the atoms. Most metals' empty p shells aren't projected on, so their neighbours' counts and shares take in part of that weight.", "The d shells of Y and Sc are wide enough to take in part of the neighbours' states, so their weight in the filled states and at the Fermi level can be too high."], "structure": {"cell": {"a": 6.499, "b": 11.231, "c": 6.595, "beta": 109.18}, "sites": [["Y", "4g", 0, 0.1661, 0], ["Sc", "2c", 0, 0, 0.5], ["Sc", "4h", 0, 0.3368, 0.5], ["S", "4i", 0.2569, 0, 0.261], ["S", "8j", 0.2453, 0.1661, 0.7344]], "relaxed_in": "r²SCAN", "starting_structure": "a calculated one from the Alexandria database"}, "values": {"filled_shells": {"Y 4d": {"electrons_per_atom": 2.1, "centre_eV": null, "lower_mark_eV": null, "upper_mark_eV": -0.4}, "Sc 3d": {"electrons_per_atom": 1.8, "centre_eV": null, "lower_mark_eV": null, "upper_mark_eV": -0.2}, "S 3p": {"electrons_per_atom": 4.7, "centre_eV": -4.86, "lower_mark_eV": -6.2, "upper_mark_eV": -3.6}}, "states_at_the_fermi_level_per_eV_per_atom": 0.42, "mean_states_per_eV_per_atom_in_ranges_from_the_fermi_level": {"−1.5 to 0 eV": 0.18, "−0.3 to 0 eV": 0.38, "0 to 0.3 eV": 0.47, "0 to 1.5 eV": 0.62}, "shares_at_the_fermi_level_percent": {"Sc 3d": 59, "Y 4d": 26, "S 3p": 8, "the rest": 6}, "states_at_the_fermi_level_per_eV_per_atom_of_its_element": {"Y 4d": 0.61, "Sc 3d": 0.91, "S 3p": 0.066}}, "ground_state": {"method": "r²SCAN", "program": "our DFT code", "energy_above_hull_meV_per_atom": 3, "magnetic_order": "none"}, "notes_on_the_results": {"notes": ["Part of Y 4d lies far down, among the s bands, which pull its lower mark down to −12.9 eV, and can pull its centre too, which comes out at −4.87 eV, so neither is given as a value.", "Part of Sc 3d lies far down, among the s bands, which pull its lower mark down to −9.9 eV, and can pull its centre too, which comes out at −3.79 eV, so neither is given as a value.", "Within 1.5 eV of the Fermi level the density of states, per eV and atom and averaged over about 0.1 eV, is highest (1.24) at the upper end of that range. Unaveraged, it is under 0.002, as in a gap or a very light band, from about −2.87 to −1.32 eV."]}, "run_times": {"this_property": ["Our DFT code, r²SCAN single point with density of states (11 atoms, 294 k-points, 1,584-point k-mesh for the density of states): 40 s on 16 vCPUs (AMD EPYC)."]}}